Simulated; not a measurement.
{"formula": "Ba2CrTaO6", "space_group": "Fm-3m", "property": "altermagnetism and spin splitting", "method": {"name": "r²SCAN+U (U = 1 eV on Cr)", "program": "dft", "known_error": "Its classing of a given order agreed with a second analysis for all 137 antiferromagnets in our tests, so it is as sure as the calculated order and structure."}, "notes": ["These values belong to the calculated collinear order, which may well not be the real one, and another order would have others.", "The values leave out spin–orbit coupling.", "The remaining notes are on the crystal's structure and ground state.", "In our tests on oxides, the gap in r²SCAN with a U missed measured ones by 0.5 eV on average, and was about as often too wide as too narrow.", "r²SCAN+U can choose the wrong magnetic order, or give one to a crystal that really has none."], "caution": "The crystal's structure or ground state is in some doubt; see the notes after the results.", "structure": {"cell": {"a": 8.061}, "sites": [["Ba", "8c", 0.25, 0.25, 0.25], ["Cr", "4a", 0, 0, 0], ["Ta", "4b", 0.5, 0.5, 0.5], ["O", "24e", 0.2519, 0, 0]], "relaxed_in": "r²SCAN+U (U = 1 eV on Cr)", "starting_structure": "a calculated one from the Alexandria database"}, "values": {"is_altermagnet": false, "largest_spin_moment_within_a_sphere_μB": 2.44}, "ground_state": {"method": "r²SCAN+U", "program": "dft", "energy_above_hull_meV_per_atom": 0, "magnetic_order": "antiferromagnetic"}, "notes_on_the_results": {"notes": ["In the calculated order, spins are opposed in 2/3 of the Cr–Cr pairs at 5.70 Å and in none at 8.06 Å. The real crystal's pattern can be another.", "It isn't an altermagnet, since a translation takes one spin's atoms to the other's, which makes the two spins' bands the same at every k-point. None of the orders that were searched is one.", "The remaining notes are on the crystal's structure and ground state.", "In rougher runs, whose k-points may differ, another magnetic order lies only 1.8 meV per Cr above the one that is given, and has a gap in r²SCAN+U that is about 0.5 eV wider."]}}